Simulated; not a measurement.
{"step": "Hf(NH2)Br4* → Hf(NH)Br4* + H*", "face": "HfN(100)", "about": "Part of a network of reactions for the thermal atomic layer deposition of HfN on itself. The slab was cut from the crystal at rev-vdW-DF2's lattice (a = 4.529 Å), and is 6.9 Å thick, with its lowest 50% of atoms held and Hf and N outermost. In rev-vdW-DF2 it had the lowest surface energy of 6 endings with the film's own formula, of 6 low-index faces that aren't polar, each in its smallest cell. In rev-vdW-DF2's tests of this slab with Cl, CO and an adatom, a finer k-mesh than the energies' moved an energy of adsorption by up to 0.02 eV (1.1%), a wider cell (where the site was the same) by 0.01 eV (0.6%), and more held layers by 0.07 eV (3.0%), where the percentages are of those energies' mean size. Its low work function can bring the program's warning of density in the vacuum, but 7.5 Å more vacuum moved the energies of NH₃, NH₂ and Br by at most 0.001 eV (0.1% of their binding). Vibrations are taken on a rigid slab, so by the reduced mass the stretch of a bond to one of its N, other than H's, can be a quarter or more too low.", "method": "Plane-wave PAW DFT in our DFT code. rev-vdW-DF2 made the structures and vibrations, from starts that learned potentials proposed, and r²SCAN+rVV10, optB88-vdW and RPBE are single points on those structures. optB88-vdW is close kin to rev-vdW-DF2, so their agreement shows little, and RPBE has no dispersion, so it binds large fragments too weakly. A star marks what is adsorbed. Each fragment is alone in its cell on a clean face, where a film that grows is crowded and rough. Energies are electronic, with no zero-point energy unless they say so. The slab is Hf40N40, with its lowest 40 atoms held, in a cell of 1.03 nm² by 25 Å, with a dipole correction. Its k-mesh is 2×2 shifted for structures and 3×3 for energies, which are extrapolated from a Gaussian smearing of 0.2 eV. Each energy had a search for lower electronic states. rev-vdW-DF2's also tested for a magnet, and the other methods have spin only where it found one. Wavenumbers are with the slab held still, so by the reduced mass the stretch of a bond to one of its atoms is too low, by up to about half where that atom is much the lighter. Reactants and products are each at their lowest found, and apart, from runs that aren't among those timed here. Atoms count as bonded within 1.22 times the sum of their covalent radii plus 0.1 Å, and hollows of different stacking aren't told apart.", "search": "The learned potential PET-MAD began 18 scans and 40 guesses with the bonds half made, and refined the lowest, which it also tried at 24 other places. Another learned potential climbed from 32 copies of the lowest tops. DFT tried 2 of the lowest paths, and a lower one may exist. Moves between sites and conformers are taken to be faster than the step. One calculator jumped between all these structures, which is the likely cause of any warning on its trajectory's energy.", "known_errors": ["Against 15 barriers of small molecules on Ru, Rh, Ir and NiAl, derived from measurements (three are those of functionals that match molecular beams, one of them RPBE), the mean absolute error was 0.41 eV (46% of the mean size) in rev-vdW-DF2, 0.50 (55%) in r²SCAN+rVV10, 0.35 (39%) in optB88-vdW and 0.16 (18%) in RPBE. On average rev-vdW-DF2 put the 7 from the gas 0.56 eV (77%) too low, the 5 splittings on the surface 0.29 eV (31%) too low and the 3 recombinations 0.28 eV (22%) too high. In rev-vdW-DF2, 29 differences between them of over 0.2 eV (0.87 on average) were 58% off, and 86% had the right sign. So rev-vdW-DF2 missed our pass mark (0.2 eV and 25%, with differences under 50% off and 85% right in sign). RPBE met it. Trends between faces are barely tested. No measured case had a halogen, a precursor or a large ligand, or was on Mo or a silicide.", "In all 26 whole reactions that were checked against tabulated enthalpies (of metal halides, carbonyls and RuO₄), all four methods put the way from the gaseous precursor to the film too far uphill, by a mean 1.6 to 1.9 eV a molecule (47% to 57% of the mean size). Their spread doesn't show this error, and how it's shared among the steps is unknown.", "A random 162 steps were searched again on PET-MAD alone, about three times as hard and from another seed. In rev-vdW-DF2 its top was over 0.1 eV lower (about 14% of a typical barrier) in 24, and that much higher in 11. Only 10 of the lower ones were converged saddles that lead to the products, and those were at most 0.5 eV lower.", "As a test of the program alone, VASP made r²SCAN+rVV10 single points on the same structures for 1099 steps of smaller fragments without spin. Its barriers differed from our DFT code's by a mean 0.004 eV (0.6% of their mean size), and by at most 0.03."], "outcome": "The top is a saddle that was converged on DFT's forces, with a negative curvature along its mode. DFT relaxations from its two sides gave the structures before and after it. Those could stop at 0.05 eV/Å, so either may be a shelf and no true minimum.", "top_above_the_reactants_eV": {"rev-vdW-DF2": 1.33, "r²SCAN+rVV10": 1.36, "optB88-vdW": 1.39, "RPBE": 1.41, "range": "0.08 eV, 6% of their mean size (0.06 eV without RPBE)"}, "reaction_energy_eV": {"rev-vdW-DF2": -0.2, "r²SCAN+rVV10": -0.45, "optB88-vdW": -0.36, "RPBE": -0.36, "range": "0.25 eV, 73% of their mean size (0.25 eV without RPBE)", "signs": "agree"}, "rates": {"about": "By transition-state theory, at kT/h over the highest in free energy of the top and the two sides, with no tunnelling, diffusion or count of equivalent paths. Where two fragments meet, a constant is per site, and is to be multiplied by both coverages. The adsorbate's atoms vibrate harmonically on a rigid slab, with imaginary modes and those under 50 cm⁻¹ raised to that, which understates the entropy of what is loosely bound.", "°C": [200, 300, 400], "forward": {"rev-vdW-DF2_zero_point_change_to_the_top_eV": -0.15, "rev-vdW-DF2_prefactor_over_the_top_at_300_°C_per_s": "3.9e+12", "log10_rate_constant_per_s": {"rev-vdW-DF2": [0.0, 2.2, 3.8], "r²SCAN+rVV10": [-0.4, 1.9, 3.5], "optB88-vdW": [-0.7, 1.7, 3.3], "RPBE": [-0.9, 1.5, 3.2], "range": [0.9, 0.7, 0.6], "range_without_RPBE": [0.7, 0.5, 0.5]}}, "backward": {"rev-vdW-DF2_zero_point_change_to_the_top_eV": 0.03, "rev-vdW-DF2_prefactor_over_the_top_at_300_°C_per_s": "2.9e+12", "log10_rate_constant_per_s": {"rev-vdW-DF2": [-4.1, -1.2, 0.8], "r²SCAN+rVV10": [-7.2, -3.8, -1.4], "optB88-vdW": [-6.5, -3.2, -0.9], "RPBE": [-6.7, -3.4, -1.0], "range": [3.1, 2.6, 2.2], "range_without_RPBE": [3.1, 2.6, 2.2]}}}, "in_rev-vdW-DF2": {"apart": {"Hf(NH2)Br4*": "Hf to 4 Hf and 1 N; Br to 1 Hf (×3); N to 1 Hf", "Hf(NH)Br4*": "Hf to 4 Hf and 1 N; Br to 1 Hf (×3); N to 1 Hf", "H*": "H to 1 Hf"}, "along_the_path": {"before": {"eV_against_the_top_on_the_structures_mesh": -1.31, "parting_N6–H8_Å": 1.03, "bonded": "Hf to 4 Hf and 1 N; Br to 1 Hf (×3); N to 1 Hf"}, "top": {"eV_against_the_top_on_the_structures_mesh": 0.0, "parting_N6–H8_Å": 1.43, "bonded": "Hf to 4 Hf and 1 N; Br to 1 Hf (×3); N to 1 Hf; H to 1 Hf and 1 N"}, "after": {"eV_against_the_top_on_the_structures_mesh": -0.3, "parting_N6–H8_Å": 2.23, "bonded": "Hf to 4 Hf and 1 N; Br to 1 Hf (×3); N to 1 Hf; H to 1 N"}}, "at_the_top": {"bonds_to_the_slab_Å": {"Hf1–N(s)": [2.29], "Hf1–Hf(s)": [3.27, 3.36, 3.48, 3.51], "Br2–Hf(s)": [2.71], "Br3–Hf(s)": [2.73], "Br4–Hf(s)": [2.72], "N6–Hf(s)": [2.16], "H8–N(s)": [1.28], "H8–Hf(s)": [2.17]}, "own_bonds_Å": {"Hf1–Br2": 2.7, "Hf1–Br3": 2.71, "Hf1–Br4": 2.82, "Hf1–Br5": 2.55, "Hf1–N6": 2.05, "N6–H7": 1.02}, "bader_charge_e": -1.06, "bader_charges_e": {"Hf1": 2.13, "Br2": -0.64, "Br3": -0.63, "Br4": -0.67, "Br5": -0.6, "N6": -1.44, "H7": 0.37, "H8": 0.41}, "work_function_eV": {"clean": 2.87, "with_it": 4.71}, "d_band_centre_of_the_bonded_atoms_when_clean_eV": 1.44, "largest_move_of_a_slab_atom_Å": 0.19, "wavenumbers_cm-1": "1392i 40 45 48 56 77 81 88 102 119 141 144 153 164 172 214 319 508 573 593 712 1132 1436 3406", "structure_Å": "Hf1 0.00 0.00 2.46; Br2 -1.15 -2.43 2.66; Br3 1.58 2.19 2.64; Br4 2.46 -1.36 2.69; Br5 -0.32 0.16 4.99; N6 -1.56 1.26 2.03; H7 -2.18 1.62 2.77; H8 -1.14 2.32 1.16; Hf(s) 1.24 1.86 -0.05; Hf(s) 2.17 -1.24 -0.01; Hf(s) -2.02 0.73 -0.01; Hf(s) -0.91 -2.26 -0.03; N(s) 0.12 -0.17 0.17; N(s) -0.89 2.90 0.05"}}, "run_times": ["a search for a fragment's poses with the learned potential PET-MAD (88 atoms): 329 s on 16 vCPUs (AMD EPYC).", "a search for a step's saddles with the learned potential PET-MAD (88 atoms): 678 s on 16 vCPUs (AMD EPYC).", "rev-vdW-DF2 search for a saddle and its ends in our DFT code, with the learned potential PET-MAD choosing the steps (88 atoms): 750 s on 16 vCPUs (AMD EPYC).", "rev-vdW-DF2 relaxation of a slab in our DFT code (80 atoms): 41 s on 16 vCPUs (AMD EPYC).", "rev-vdW-DF2 single point on a slab in our DFT code, with a search for lower electronic states, 3 runs (80 to 88 atoms): 50 to 1,063 s each on 16 vCPUs (AMD EPYC, Intel Xeon).", "r²SCAN+rVV10 single point on a slab in our DFT code, with a search for lower electronic states, 2 runs (80 to 88 atoms): 185 to 316 s each on 16 vCPUs (AMD EPYC, Intel Xeon).", "optB88-vdW single point on a slab in our DFT code, with a search for lower electronic states, 2 runs (80 to 88 atoms): 68 to 70 s each on 16 vCPUs (AMD EPYC).", "RPBE single point on a slab in our DFT code, with a search for lower electronic states, 2 runs (80 to 88 atoms): 60 to 62 s each on 16 vCPUs (AMD EPYC, Intel Xeon).", "searches for saddles and their ends with a learned potential, and not DFT (88 atoms): 14 s on one shared H100.", "rev-vdW-DF2 force constants of an adsorbate by finite differences in our DFT code, 2 runs (88 atoms): 404 to 418 s each on 16 vCPUs (AMD EPYC)."]}